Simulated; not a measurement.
{"formula": "LaRhAl", "space_group": "Pbcm", "property": "Bader charges", "method": {"name": "r²SCAN, with Bader's analysis of the density", "program": "our DFT code", "known_error": "In our tests on over 100 crystals, our DFT code's and VASP's mean charges of an element differed by 0.01 e in the median, and by about 0.3 e at most, in perchlorates, where our DFT code's match a calculation with all the electrons."}, "notes": ["A Bader charge is not an oxidation state: in a salt it's usually smaller, and in an alloy it also counts how the atoms share the space.", "Our own script averages the atoms' charges, and gives any maximum of the density on a bond between two like atoms of a non-metal or metalloid to those atoms.", "Electrons between the atoms, as in an electride, count as an atom's unless the density has a maximum there."], "caution": "The crystal's structure or ground state is in some doubt; see the notes after the results.", "structure": {"cell": {"a": 5.794, "b": 7.844, "c": 5.657}, "sites": [["La", "4d", 0.1469, 0.0885, 0.25], ["Rh", "4d", 0.3518, 0.476, 0.25], ["Al", "4c", 0.5939, 0.25, 0]], "relaxed_in": "r²SCAN", "starting_structure": "a calculated one from the Alexandria database"}, "values": {"mean_charges_e": {"La": 1.3, "Rh": -2.35, "Al": 1.05}, "mean_basin_volumes_Å3": {"La": 23.1, "Rh": 28.4, "Al": 12.8}}, "ground_state": {"method": "r²SCAN", "program": "our DFT code", "energy_above_hull_meV_per_atom": 20, "magnetic_order": "none"}, "notes_on_the_results": {"notes": ["The remaining notes are on the crystal's structure and ground state.", "The crystal lies 20 meV per atom above another structure of this formula, one from the Materials Project in space group Pnma."]}, "run_times": {"this_property": ["Our DFT code, r²SCAN single point with Bader charges (12 atoms, 350 k-points): 36 s on 16 vCPUs (Intel Xeon)."]}}